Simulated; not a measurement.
{"formula": "Ni4Pt4Cu", "space_group": "I4/mmm", "property": "relaxed structure and formation energy", "method": {"name": "r²SCAN", "program": "dft", "known_error": "On magnetic metals in our tests, it missed measured formation enthalpies by 0.08 eV per atom and volumes by 2% on average. Its competing phases and elements may have used any of our builds. Put on one zero, their energies agreed within 0.13 meV per atom in nine of ten, but about one magnetic run in fifty ended in another state."}, "notes": ["A learned potential took the relaxation's first steps, and DFT finished it. No distortion of lower symmetry was looked for, except any that an order of spins or orbitals brings, so the crystal may be unstable against one.", "The values with spin–orbit coupling rest on a further run, with no atom moved and the spins started along c. All the others leave it out.", "The hull is built from a list of measured and predicted phases of these elements, in the same method. Most of those were relaxed by a learned potential and then loosely by DFT, which in a few left the potential's cell as it was.", "In our tests the cohesive energies of 22 transition metals missed by 0.4 eV per atom on average, and a compound carries its elements' errors in proportion.", "The states at the Fermi level are averaged over about 0.1 eV.", "The formation energy is relative to ferromagnetic fcc Ni, fcc Pt and fcc Cu.", "Our list of phases has no other structure of this formula, so none was compared.", "r²SCAN can give a metal moments that are too large, or that the real one lacks, and can choose the wrong order."], "values": {"formation_energy_eV_per_atom": -0.055, "energy_above_hull_meV_per_atom": 79, "cohesive_energy_eV_per_atom": 5.08, "band_gap_eV": 0.0, "states_at_fermi_level_per_eV_per_atom": 0.94, "unenhanced_sommerfeld_coefficient_mJ_per_K2_per_mol_of_atoms": 2.21, "density_g_per_cm3": 15.22, "volume_Å3_per_atom": 13.08, "magnetic_order": "ferromagnetic", "kind_of_order_is_decided_in_this_method": true, "net_moment_μB_per_formula_unit": 4.91, "formation_energy_with_spin_orbit_eV_per_atom": -0.05, "band_gap_with_spin_orbit_eV": 0.0, "states_at_fermi_level_with_spin_orbit_per_eV_per_atom": 1.04, "dimensions_of_bonding": 3, "is_polar": false, "nearest_neighbours_Å": {"Ni–Ni": 2.5, "Pt–Pt": 2.62, "Pt–Cu": 2.65}, "neighbours": {"Ni": "5 Ni (1 at 2.50 and 4 at 2.56 Å), 6 Pt (2 at 2.65 and 4 at 2.68 Å) and 1 Cu at 2.74 Å [cuboctahedron]", "Pt": "4 Pt (2 at 2.62 and 2 at 2.67 Å), 2 Cu at 2.65 Å and 6 Ni (2 at 2.65 and 4 at 2.68 Å) [cuboctahedron]", "Cu": "8 Pt at 2.65 Å and 4 Ni at 2.74 Å [cuboctahedron]"}, "shortest_distances_of_other_pairs_Å": {"Cu–Cu": 3.71}, "lowest_mixture_of_other_formulas": [{"formula": "NiPt", "space_group": "P4/mmm", "share_of_atoms": 0.556, "formation_energy_eV_per_atom": -0.132, "structure_is_from": "the Materials Project"}, {"formula": "PtCu", "space_group": "R-3m", "share_of_atoms": 0.222, "formation_energy_eV_per_atom": -0.184, "structure_is_from": "the Materials Project"}, {"formula": "Ni3Pt", "space_group": "Pm-3m", "share_of_atoms": 0.222, "formation_energy_eV_per_atom": -0.09, "structure_is_from": "the Materials Project"}], "energy_above_that_mixture_meV_per_atom": 79}, "structure": {"cell": {"a": 7.97, "c": 3.706}, "sites": [["Ni", "8i", 0.3433, 0, 0], ["Pt", "8h", 0.3323, 0.3323, 0], ["Cu", "2a", 0, 0, 0]], "relaxed_in": "r²SCAN", "before_relaxation": {"source": "a calculated one from the Alexandria database", "space_group": "I4/mmm", "cell": {"a": 8.037, "c": 3.729}, "sites": [["Ni", "8i", 0.3422, 0, 0], ["Pt", "8h", 0.3329, 0.3329, 0], ["Cu", "2a", 0, 0, 0]]}}, "run_times": {"relaxation_and_ground_state": ["The learned potential PET-OMat, first guess at the structure, which DFT may not use (9 atoms): 9 s on 4 vCPUs (AMD EPYC).", "r²SCAN single point, 5 runs (9 atoms): from 10 s (375 k-points, light settings) to 17 s (384 k-points, spin-polarised, light settings) on 4 vCPUs (AMD EPYC), summing to 71 s.", "r²SCAN single point, 11 runs (spin-polarised): from 12 s (9 atoms, 375 k-points, light settings) to 61 s (18 atoms, 648 k-points) on 16 vCPUs (AMD EPYC), summing to 4.6 min.", "r²SCAN relaxation, 4 runs (spin-polarised): from 12 s (9 atoms, 320 k-points, 4 steps) to 66 s (36 atoms, 5×5×5 k-mesh, 6 steps) on 16 vCPUs (AMD EPYC), summing to 2.4 min.", "r²SCAN single point (9 atoms, 375 k-points, spin-polarised, light settings): 69 s on 16 vCPUs (Intel Xeon).", "r²SCAN single point with band energies (9 atoms, 1,296 k-points, bands at 229 k-points, spin-polarised): 34 s on 16 vCPUs (Intel Xeon).", "r²SCAN single point with density of states (9 atoms, 192 k-points, 1,536-point k-mesh for the density of states, spin-polarised): 17 s on 16 vCPUs (AMD EPYC).", "r²SCAN+SOC single point with density of states (9 atoms, 192 k-points, 1,536-point k-mesh for the density of states): 39 s on 16 vCPUs (AMD EPYC).", "Together these used 2.6 vCPU-hours."]}}